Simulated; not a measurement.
{"formula": "BeO", "space_group": "P6_3mc", "property": "sound speeds, the Debye temperature, and rough estimates of the thermal conductivity", "method": {"name": "Christoffel's equation for sound, starting from the crystal as relaxed in optB86b-vdW", "program": "VASP 6.6.1", "run_in": "optB86b-vdW", "by_quantity": ["Debye temperature, longitudinal speed of sound, transverse speed of sound: optB86b-vdW, from the elastic constants"], "in_general": "The elastic constants, from strained cells in the ground state's own method, give the speeds and the Debye temperature. Cahill's model gives the conductivity of a glass, and Slack's formula a rough one for the crystal, with no scattering calculated and the anharmonicity guessed from Poisson's ratio. In our test on 51 measured crystals, with r²SCAN's elastic constants, Slack's was typically off by a factor of 2.6, either way. The ground state's own program gives the stresses. Our own scripts fit the elastic constants to them, and apply the published formulas."}, "structure": {"cell": {"a": 2.705, "c": 4.394}, "sites": [["Be", "2b", "1/3", "2/3", 0], ["O", "2b", "1/3", "2/3", 0.3776]], "relaxed_in": "optB86b-vdW", "starting_structure": "a measured one from the Crystallography Open Database"}, "values": {"longitudinal_sound_speed_of_a_polycrystal_in_km/s": 11.91, "shear_sound_speed_of_a_polycrystal_in_km/s": 7.24, "Debye_mean_of_the_sound_speeds_in_km/s": 7.99, "highest_sound_speed_in_any_direction_in_km/s": 12.64, "lowest_sound_speed_in_any_direction_in_km/s": 6.81, "acoustic_impedance_of_a_polycrystal_in_MRayl": 35.5, "Debye_temperature_from_the_elastic_constants_in_K": 1246, "least_lattice_thermal_conductivity_at_300_K_by_Cahill's_model_in_W/(m_K)": 1.94, "lattice_thermal_conductivity_at_300_K_by_Slack's_formula_in_W/(m_K)": 116.8}, "notes_on_the_results": {"notes": ["Sound, from the elastic constants by VASP's optB86b-vdW: in a polycrystal 11.91 km/s lengthwise and 7.24 in shear, from a bulk modulus of 214 GPa, a shear modulus of 157 GPa and a density of 2.98 g/cm³. Its acoustic impedance is 35.5 MRayl.", "The three waves' speeds in km/s are 12.11, 7.29 and 6.81 along a; 12.64, 6.81 and 6.81 along c. Over all directions they range from 6.81 to 12.64.", "Debye temperature: 1246 K, from a mean speed of 7.99 km/s, which is over the single crystal's directions and weights the slowest waves most.", "Cahill's model gives 1.94 W/(m K) at 300 K for the conductivity that its lattice would have as a glass, which is roughly the least that it could have.", "Slack's formula gives 120 W/(m K) at 300 K, for 4 atoms in the primitive cell and a Grüneisen parameter of 1.31, which is only guessed from Poisson's ratio, 0.21. No scattering of phonons was calculated."]}, "run_times": {"this_calculation": ["The learned potential PET-OMat, finite-difference Hessian to precondition DFT's relaxation, 4 runs (4 atoms): 9 to 10 s each on 4 vCPUs (AMD EPYC), summing to 37 s.", "VASP, optB86b-vdW relaxation in a fixed cell for the elastic constants, 4 runs (4 atoms, 847 k-points): from 13 s (2 steps) to 56 s (3 steps) on 16 vCPUs (AMD EPYC), summing to 2.0 min.", "Together these used 35 vCPU-minutes."]}}